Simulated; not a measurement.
{"material": "amorphous Ti₀.₉Si₀.₁O₂ on 4H-SiC", "family": "amorphous insulators on GaN and silicon carbide", "design": {"channel": "4H-SiC", "host": "Ti", "guest": "Si", "share": 0.1, "nitrogen": 0}, "what": "one periodic stack of amorphous Ti₀.₉Si₀.₁O₂ and 4H-SiC(0001), with two interfaces", "formula": "Ti29C120H24O76Si123", "method": "Quenched from the melt with the learned potential PET-MAD, and partly relaxed in r²SCAN with the channel's inner planes held. The barriers use this stack's line-up, HSE06 edges for the channel, and dielectric-dependent PBE0 edges for the vibrating glass. The channel is two mirrored halves, whose backs are capped with hydrogen and face each other across a gap.", "check_against_measurements": {"summary": "Barriers for holes were compared with 18 photoemission values from three groups, mostly of simple oxides on GaN. A change of insulator within one group's values was 0.63 eV off, against 1.03 eV for predicting no change, but among the metal oxides alone it was hardly better than predicting no change. Barriers for electrons failed the same check (1.6 eV off, no better than no change), and oxynitrides, the interface's own dipole and the other properties are unchecked.", "properties": {"barrier for holes": {"bar": "missed, with an error in a change of 0.63 eV, where 0.5 was allowed and predicting no change gives 1.03", "least_change_taken_as_resolved": "0.65 eV"}}, "failed": {"barrier for electrons": "an error in a change of 1.63 eV, against a bar of 0.50 and 1.60 for predicting no change"}}, "caveats": ["The hybrid's gaps of these glasses can miss those of real films by about 2 eV either way. Silica's is 9.9 eV against a measured 8.9 (Afanas'ev and Stesmans, 2000), and MgO's barriers on GaN are 2.3 eV for holes and 0.1 for electrons, against a measured 1.2 and 2.8 (Supardan and colleagues, 2019)."], "caution": "Some of these results are doubtful; see the notes after them.", "quench_ps": 13.8, "barriers_ev": {"electrons": -0.13, "holes": 1.994}, "r2scan_gap_at_one_k_point_ev": 1.967, "largest_force_left_ev_angstrom": 0.121, "structure_from_learned_potential": {"lattice_angstrom": [[9.228, 5.328, 0.0], [-9.228, 5.328, 0.0], [0.0, 0.0, 43.994]], "sites_fractional": [["Si", 0.9988, 0.5025, 0.6216], ["Si", 0.1662, 0.8372, 0.6213], ["Si", 0.0024, 0.0018, 0.6226], ["Si", 0.1633, 0.3322, 0.6236], ["Si", 0.335, 0.6698, 0.6227], ["Si", 0.3322, 0.1689, 0.6219], ["Si", 0.4985, 0.505, 0.6235], ["Si", 0.6678, 0.8351, 0.6226], ["Si", 0.4975, 1.0, 0.6227], ["Si", 0.6651, 0.3361, 0.6253], ["Si", 0.8346, 0.6705, 0.6231], ["Si", 0.835, 0.1703, 0.6236], ["C", 0.168, 0.67, 0.6085], ["C", 0.333, 0.0025, 0.6077], ["C", 0.1659, 0.1681, 0.608], ["C", 0.3303, 0.5004, 0.6091], ["C", 0.5016, 0.8353, 0.6082], ["C", 0.4998, 0.3369, 0.6098], ["C", 0.6672, 0.6683, 0.6085], ["C", 0.8349, 0.0026, 0.6092], ["C", 0.6663, 0.1691, 0.6102], ["C", 0.8307, 0.5013, 0.6089], ["C", 1.0, 0.8357, 0.6077], ["C", 0.9996, 0.3359, 0.6084], ["Si", 0.1671, 0.6672, 0.5655], ["Si", 0.3331, 0.0003, 0.5653], ["Si", 0.1663, 0.1668, 0.5655], ["Si", 0.3326, 0.4999, 0.566], ["Si", 0.5004, 0.8336, 0.5656], ["Si", 0.5003, 0.3343, 0.5663], ["Si", 0.6667, 0.6668, 0.5658], ["Si", 0.8336, 0.0005, 0.566], ["Si", 0.6668, 0.1674, 0.5665], ["Si", 0.8322, 0.4998, 0.566], ["Si", 0.9998, 0.8338, 0.5653], ["Si", 0.9999, 0.3336, 0.5657], ["C", 0.1667, 0.5, 0.5515], ["C", 0.3333, 0.8333, 0.5515], ["C", 0.1667, 1.0, 0.5515], ["C", 0.3333, 0.3333, 0.5515], ["C", 0.5, 0.6667, 0.5515], ["C", 0.5, 0.1667, 0.5515], ["C", 0.6667, 0.5, 0.5515], ["C", 0.8333, 0.8333, 0.5515], ["C", 0.6667, 1.0, 0.5515], ["C", 0.8333, 0.3333, 0.5515], ["C", 0.0, 0.6667, 0.5515], ["C", 0.0, 0.1667, 0.5515], ["Si", 0.1667, 0.5, 0.5084], ["Si", 0.3333, 0.8333, 0.5084], ["Si", 0.1667, 1.0, 0.5084], ["Si", 0.3333, 0.3333, 0.5084], ["Si", 0.5, 0.6667, 0.5084], ["Si", 0.5, 0.1667, 0.5084], ["Si", 0.6667, 0.5, 0.5084], ["Si", 0.8333, 0.8333, 0.5084], ["Si", 0.6667, 1.0, 0.5084], ["Si", 0.8333, 0.3333, 0.5084], ["Si", 0.0, 0.6667, 0.5084], ["Si", 0.0, 0.1667, 0.5084], ["C", 0.1667, 0.6667, 0.4941], ["C", 0.3333, 0.0, 0.4941], ["C", 0.1667, 0.1667, 0.4941], ["C", 0.3333, 0.5, 0.4941], ["C", 0.5, 0.8333, 0.4941], ["C", 0.5, 0.3333, 0.4941], ["C", 0.6667, 0.6667, 0.4941], ["C", 0.8333, 0.0, 0.4941], ["C", 0.6667, 0.1667, 0.4941], ["C", 0.8333, 0.5, 0.4941], ["C", 0.0, 0.8333, 0.4941], ["C", 0.0, 0.3333, 0.4941], ["Si", 0.1667, 0.6667, 0.4512], ["Si", 0.3333, 0.0, 0.4512], ["Si", 0.1667, 0.1667, 0.4512], ["Si", 0.3333, 0.5, 0.4512], ["Si", 0.5, 0.8333, 0.4512], ["Si", 0.5, 0.3333, 0.4512], ["Si", 0.6667, 0.6667, 0.4512], ["Si", 0.8333, 0.0, 0.4512], ["Si", 0.6667, 0.1667, 0.4512], ["Si", 0.8333, 0.5, 0.4512], ["Si", 0.0, 0.8333, 0.4512], ["Si", 0.0, 0.3333, 0.4512], ["C", 1.0, 0.5, 0.437], ["C", 0.1667, 0.8333, 0.437], ["C", 0.0, 0.0, 0.437], ["C", 0.1667, 0.3333, 0.437], ["C", 0.3333, 0.6667, 0.437], ["C", 0.3333, 0.1667, 0.437], ["C", 0.5, 0.5, 0.437], ["C", 0.6667, 0.8333, 0.437], ["C", 0.5, 1.0, 0.437], ["C", 0.6667, 0.3333, 0.437], ["C", 0.8333, 0.6667, 0.437], ["C", 0.8333, 0.1667, 0.437], ["Si", 1.0, 0.5, 0.394], ["Si", 0.1667, 0.8333, 0.394], ["Si", 0.0, 0.0, 0.394], ["Si", 0.1667, 0.3333, 0.394], ["Si", 0.3333, 0.6667, 0.394], ["Si", 0.3333, 0.1667, 0.394], ["Si", 0.5, 0.5, 0.394], ["Si", 0.6667, 0.8333, 0.394], ["Si", 0.5, 1.0, 0.394], ["Si", 0.6667, 0.3333, 0.394], ["Si", 0.8333, 0.6667, 0.394], ["Si", 0.8333, 0.1667, 0.394], ["C", 0.1667, 0.6667, 0.3796], ["C", 0.3333, 0.0, 0.3796], ["C", 0.1667, 0.1667, 0.3796], ["C", 0.3333, 0.5, 0.3796], ["C", 0.5, 0.8333, 0.3796], ["C", 0.5, 0.3333, 0.3796], ["C", 0.6667, 0.6667, 0.3796], ["C", 0.8333, 0.0, 0.3796], ["C", 0.6667, 0.1667, 0.3796], ["C", 0.8333, 0.5, 0.3796], ["C", 0.0, 0.8333, 0.3796], ["C", 0.0, 0.3333, 0.3796], ["H", 0.1667, 0.6667, 0.3553], ["H", 0.3333, 0.0, 0.3553], ["H", 0.1667, 0.1667, 0.3553], ["H", 0.3333, 0.5, 0.3553], ["H", 0.5, 0.8333, 0.3553], ["H", 0.5, 0.3333, 0.3553], ["H", 0.6667, 0.6667, 0.3553], ["H", 0.8333, 0.0, 0.3553], ["H", 0.6667, 0.1667, 0.3553], ["H", 0.8333, 0.5, 0.3553], ["H", 0.0, 0.8333, 0.3553], ["H", 0.0, 0.3333, 0.3553], ["Si", 0.9974, 0.5021, 0.0003], ["Si", 0.1672, 0.8374, 0.0002], ["Si", 0.9998, 0.0066, 0.0], ["Si", 0.1619, 0.335, 0.9996], ["Si", 0.3324, 0.6728, 0.0005], ["Si", 0.3317, 0.1691, 0.0002], ["Si", 0.5016, 0.5033, 0.9988], ["Si", 0.6647, 0.8394, 0.9988], ["Si", 0.4971, 0.0016, 0.0001], ["Si", 0.663, 0.3341, 1.0], ["Si", 0.83, 0.6676, 0.0001], ["Si", 0.8309, 0.1674, 0.0004], ["C", 0.164, 0.6688, 0.0145], ["C", 0.3327, 0.0031, 0.0149], ["C", 0.1666, 0.1708, 0.0145], ["C", 0.3324, 0.5027, 0.0124], ["C", 0.4992, 0.837, 0.0147], ["C", 0.4981, 0.3356, 0.0143], ["C", 0.6649, 0.6715, 0.0137], ["C", 0.8323, 0.002, 0.0145], ["C", 0.6645, 0.1682, 0.0139], ["C", 0.8302, 0.5004, 0.0144], ["C", 0.9987, 0.8366, 0.0131], ["C", 0.9968, 0.3351, 0.0145], ["Si", 0.1662, 0.6671, 0.0573], ["Si", 0.3334, 0.0005, 0.0574], ["Si", 0.1668, 0.1675, 0.0572], ["Si", 0.3334, 0.5003, 0.0565], ["Si", 0.5001, 0.8341, 0.0573], ["Si", 0.4997, 0.3338, 0.0571], ["Si", 0.6662, 0.6677, 0.0568], ["Si", 0.8331, 0.0001, 0.0572], ["Si", 0.6663, 0.1669, 0.0571], ["Si", 0.8327, 0.4998, 0.0572], ["Si", 0.9997, 0.834, 0.0568], ["Si", 0.9994, 0.3335, 0.0572], ["C", 0.1667, 0.5, 0.0714], ["C", 0.3333, 0.8333, 0.0714], ["C", 0.1667, 1.0, 0.0714], ["C", 0.3333, 0.3333, 0.0714], ["C", 0.5, 0.6667, 0.0714], ["C", 0.5, 0.1667, 0.0714], ["C", 0.6667, 0.5, 0.0714], ["C", 0.8333, 0.8333, 0.0714], ["C", 0.6667, 1.0, 0.0714], ["C", 0.8333, 0.3333, 0.0714], ["C", 0.0, 0.6667, 0.0714], ["C", 0.0, 0.1667, 0.0714], ["Si", 0.1667, 0.5, 0.1145], ["Si", 0.3333, 0.8333, 0.1145], ["Si", 0.1667, 1.0, 0.1145], ["Si", 0.3333, 0.3333, 0.1145], ["Si", 0.5, 0.6667, 0.1145], ["Si", 0.5, 0.1667, 0.1145], ["Si", 0.6667, 0.5, 0.1145], ["Si", 0.8333, 0.8333, 0.1145], ["Si", 0.6667, 1.0, 0.1145], ["Si", 0.8333, 0.3333, 0.1145], ["Si", 0.0, 0.6667, 0.1145], ["Si", 0.0, 0.1667, 0.1145], ["C", 0.1667, 0.6667, 0.1288], ["C", 0.3333, 0.0, 0.1288], ["C", 0.1667, 0.1667, 0.1288], ["C", 0.3333, 0.5, 0.1288], ["C", 0.5, 0.8333, 0.1288], ["C", 0.5, 0.3333, 0.1288], ["C", 0.6667, 0.6667, 0.1288], ["C", 0.8333, 0.0, 0.1288], ["C", 0.6667, 0.1667, 0.1288], ["C", 0.8333, 0.5, 0.1288], ["C", 0.0, 0.8333, 0.1288], ["C", 0.0, 0.3333, 0.1288], ["Si", 0.1667, 0.6667, 0.1717], ["Si", 0.3333, 0.0, 0.1717], ["Si", 0.1667, 0.1667, 0.1717], ["Si", 0.3333, 0.5, 0.1717], ["Si", 0.5, 0.8333, 0.1717], ["Si", 0.5, 0.3333, 0.1717], ["Si", 0.6667, 0.6667, 0.1717], ["Si", 0.8333, 0.0, 0.1717], ["Si", 0.6667, 0.1667, 0.1717], ["Si", 0.8333, 0.5, 0.1717], ["Si", 0.0, 0.8333, 0.1717], ["Si", 0.0, 0.3333, 0.1717], ["C", 1.0, 0.5, 0.1859], ["C", 0.1667, 0.8333, 0.1859], ["C", 0.0, 0.0, 0.1859], ["C", 0.1667, 0.3333, 0.1859], ["C", 0.3333, 0.6667, 0.1859], ["C", 0.3333, 0.1667, 0.1859], ["C", 0.5, 0.5, 0.1859], ["C", 0.6667, 0.8333, 0.1859], ["C", 0.5, 1.0, 0.1859], ["C", 0.6667, 0.3333, 0.1859], ["C", 0.8333, 0.6667, 0.1859], ["C", 0.8333, 0.1667, 0.1859], ["Si", 1.0, 0.5, 0.2289], ["Si", 0.1667, 0.8333, 0.2289], ["Si", 0.0, 0.0, 0.2289], ["Si", 0.1667, 0.3333, 0.2289], ["Si", 0.3333, 0.6667, 0.2289], ["Si", 0.3333, 0.1667, 0.2289], ["Si", 0.5, 0.5, 0.2289], ["Si", 0.6667, 0.8333, 0.2289], ["Si", 0.5, 1.0, 0.2289], ["Si", 0.6667, 0.3333, 0.2289], ["Si", 0.8333, 0.6667, 0.2289], ["Si", 0.8333, 0.1667, 0.2289], ["C", 0.1667, 0.6667, 0.2433], ["C", 0.3333, 0.0, 0.2433], ["C", 0.1667, 0.1667, 0.2433], ["C", 0.3333, 0.5, 0.2433], ["C", 0.5, 0.8333, 0.2433], ["C", 0.5, 0.3333, 0.2433], ["C", 0.6667, 0.6667, 0.2433], ["C", 0.8333, 0.0, 0.2433], ["C", 0.6667, 0.1667, 0.2433], ["C", 0.8333, 0.5, 0.2433], ["C", 0.0, 0.8333, 0.2433], ["C", 0.0, 0.3333, 0.2433], ["H", 0.1667, 0.6667, 0.2676], ["H", 0.3333, 0.0, 0.2676], ["H", 0.1667, 0.1667, 0.2676], ["H", 0.3333, 0.5, 0.2676], ["H", 0.5, 0.8333, 0.2676], ["H", 0.5, 0.3333, 0.2676], ["H", 0.6667, 0.6667, 0.2676], ["H", 0.8333, 0.0, 0.2676], ["H", 0.6667, 0.1667, 0.2676], ["H", 0.8333, 0.5, 0.2676], ["H", 0.0, 0.8333, 0.2676], ["H", 0.0, 0.3333, 0.2676], ["O", 0.8784, 0.5422, 0.9129], ["O", 0.1295, 0.1574, 0.9134], ["Ti", 0.0106, 0.6574, 0.6835], ["O", 0.8273, 0.0629, 0.911], ["Ti", 0.0622, 0.3723, 0.7554], ["O", 0.028, 0.6899, 0.7591], ["O", 0.4957, 0.0037, 0.9624], ["O", 0.0155, 0.3313, 0.7153], ["O", 0.2789, 0.2892, 0.8231], ["O", 0.2661, 0.6769, 0.8505], ["O", 0.6296, 0.1418, 0.9155], ["Ti", 0.7252, 0.5631, 0.8062], ["O", 0.3959, 0.5563, 0.7208], ["O", 0.4707, 0.8428, 0.9107], ["Ti", 0.999, 0.1873, 0.9364], ["O", 0.4159, 0.1244, 0.8225], ["O", 0.8536, 0.6894, 0.66], ["O", 0.1024, 0.2303, 0.7657], ["O", 0.4941, 0.5273, 0.6601], ["Ti", 0.7025, 0.8076, 0.8467], ["O", 0.0141, 0.0322, 0.9628], ["O", 0.9989, 0.5187, 0.6586], ["Ti", 0.1935, 0.036, 0.6864], ["O", 0.8986, 0.3414, 0.7745], ["O", 0.6588, 0.2353, 0.7309], ["O", 0.3194, 0.1583, 0.659], ["Ti", 0.8234, 0.8487, 0.6891], ["O", 0.5336, 0.671, 0.8662], ["O", 0.167, 0.1502, 0.7147], ["Ti", 0.5315, 0.4836, 0.8784], ["O", 0.6282, 0.0858, 0.7945], ["Ti", 0.4302, 0.3058, 0.8009], ["Ti", 0.3077, 0.811, 0.9367], ["Ti", 0.9071, 0.7307, 0.8943], ["O", 0.3414, 0.8595, 0.761], ["O", 0.012, 0.8596, 0.9205], ["Ti", 0.705, 0.2488, 0.7715], ["O", 0.4119, 0.9567, 0.8619], ["Ti", 0.1916, 0.2405, 0.8604], ["O", 0.5591, 0.4308, 0.721], ["Ti", 0.1801, 0.8551, 0.7725], ["O", 0.8555, 0.5361, 0.714], ["Ti", 0.3448, 0.8554, 0.6874], ["O", 0.5124, 0.493, 0.785], ["O", 0.0669, 0.7616, 0.8683], ["Si", 0.1833, 0.1493, 0.7523], ["O", 0.1776, 0.8332, 0.8143], ["O", 0.6612, 0.3412, 0.6624], ["O", 0.9955, 0.5026, 0.9634], ["Ti", 0.672, 0.5074, 0.9393], ["Ti", 0.1673, 0.0294, 0.9344], ["Ti", 0.5009, 0.1777, 0.9317], ["O", 0.6429, 0.3564, 0.7918], ["O", 0.528, 0.7271, 0.7643], ["Ti", 0.6674, 0.0006, 0.9339], ["O", 0.4639, 0.8158, 0.7092], ["O", 0.9858, 0.4637, 0.8571], ["O", 0.7233, 0.2165, 0.854], ["Ti", 0.4343, 0.7852, 0.8691], ["O", 0.332, 0.6976, 0.9639], ["O", 0.8524, 0.1782, 0.6605], ["Ti", 0.4901, 0.6601, 0.6867], ["O", 0.3491, 0.2265, 0.7649], ["O", 0.8275, 0.1551, 0.963], ["O", 0.1199, 0.9841, 0.764], ["O", 0.1831, 0.0654, 0.8616], ["O", 0.8148, 0.646, 0.9635], ["Ti", 0.2666, 0.9755, 0.8448], ["O", 0.3497, 0.6849, 0.66], ["O", 0.8518, 0.8347, 0.8693], ["O", 0.9607, 0.8028, 0.7121], ["O", 0.0105, 0.2223, 0.8576], ["Si", 0.8973, 0.6728, 0.7381], ["O", 0.3226, 0.0141, 0.9174], ["O", 0.3041, 0.9871, 0.7071], ["O", 0.3371, 0.3926, 0.8807], ["Ti", 0.9011, 0.2889, 0.8734], ["O", 0.6713, 0.8278, 0.66], ["Ti", 0.9933, 0.1986, 0.6877], ["O", 0.7278, 0.736, 0.813], ["O", 0.0099, 0.9991, 0.6606], ["O", 0.898, 0.5991, 0.8181], ["O", 0.1829, 0.8517, 0.9631], ["O", 0.4743, 0.9838, 0.6591], ["Ti", 0.3715, 0.7097, 0.7472], ["O", 0.1611, 0.656, 0.917], ["O", 0.7627, 0.6379, 0.7601], ["O", 0.6624, 0.8626, 0.9621], ["Ti", 0.5762, 0.0791, 0.8338], ["O", 0.2083, 0.5506, 0.7634], ["O", 0.3296, 0.1626, 0.9628], ["Ti", 0.6657, 0.3695, 0.7046], ["O", 0.6074, 0.9179, 0.8446], ["O", 0.5232, 0.5038, 0.9618], ["Si", 0.0054, 0.5164, 0.9268], ["O", 0.6657, 0.7147, 0.7106], ["O", 0.8707, 0.0148, 0.7063], ["Ti", 0.5582, 0.5817, 0.7473], ["O", 0.5943, 0.4625, 0.8419], ["O", 0.1613, 0.8402, 0.6593], ["O", 0.6494, 0.3313, 0.9622], ["O", 0.1453, 0.3112, 0.6602], ["O", 0.1351, 0.3229, 0.9628], ["O", 0.1671, 0.6959, 0.7043], ["Ti", 0.0719, 0.6443, 0.8407], ["O", 0.6906, 0.6168, 0.9046], ["O", 0.5367, 0.344, 0.9098], ["O", 0.9829, 0.358, 0.9142]]}, "structure_after_r2scan": {"lattice_angstrom": [[9.228, 5.328, 0.0], [-9.228, 5.328, 0.0], [0.0, 0.0, 43.994]], "sites_fractional": [["Si", 0.9989, 0.4984, 0.6213], ["Si", 0.1662, 0.8335, 0.6211], ["Si", 0.0029, 0.9983, 0.6225], ["Si", 0.1635, 0.3281, 0.6235], ["Si", 0.3354, 0.666, 0.6227], ["Si", 0.3329, 0.1655, 0.6218], ["Si", 0.4986, 0.5007, 0.6231], ["Si", 0.6678, 0.8309, 0.6228], ["Si", 0.4978, 0.9961, 0.6229], ["Si", 0.6659, 0.3325, 0.6248], ["Si", 0.8349, 0.667, 0.6228], ["Si", 0.8348, 0.1662, 0.6236], ["C", 0.1683, 0.6668, 0.6086], ["C", 0.3335, 0.9993, 0.6079], ["C", 0.1667, 0.165, 0.6081], ["C", 0.3304, 0.497, 0.6091], ["C", 0.5021, 0.8322, 0.6084], ["C", 0.5003, 0.3336, 0.6097], ["C", 0.6673, 0.665, 0.6086], ["C", 0.8347, 0.9989, 0.6094], ["C", 0.6663, 0.1654, 0.6103], ["C", 0.8313, 0.4983, 0.6088], ["C", 0.0002, 0.8325, 0.6077], ["C", 0.9995, 0.3322, 0.6085], ["Si", 0.1673, 0.6667, 0.5656], ["Si", 0.3332, 0.9998, 0.5654], ["Si", 0.1664, 0.1663, 0.5655], ["Si", 0.3324, 0.4992, 0.566], ["Si", 0.5006, 0.8331, 0.5657], ["Si", 0.5003, 0.3336, 0.5662], ["Si", 0.6668, 0.6662, 0.5658], ["Si", 0.8335, 0.9997, 0.566], ["Si", 0.6667, 0.1666, 0.5665], ["Si", 0.8322, 0.4994, 0.5659], ["Si", 0.9999, 0.8333, 0.5653], ["Si", 0.9998, 0.3329, 0.5658], ["C", 0.1667, 0.5, 0.5515], ["C", 0.3333, 0.8333, 0.5515], ["C", 0.1667, 1.0, 0.5515], ["C", 0.3333, 0.3333, 0.5515], ["C", 0.5, 0.6667, 0.5515], ["C", 0.5, 0.1667, 0.5515], ["C", 0.6667, 0.5, 0.5515], ["C", 0.8333, 0.8333, 0.5515], ["C", 0.6667, 1.0, 0.5515], ["C", 0.8333, 0.3333, 0.5515], ["C", 0.0, 0.6667, 0.5515], ["C", 0.0, 0.1667, 0.5515], ["Si", 0.1667, 0.5, 0.5084], ["Si", 0.3333, 0.8333, 0.5084], ["Si", 0.1667, 1.0, 0.5084], ["Si", 0.3333, 0.3333, 0.5084], ["Si", 0.5, 0.6667, 0.5084], ["Si", 0.5, 0.1667, 0.5084], ["Si", 0.6667, 0.5, 0.5084], ["Si", 0.8333, 0.8333, 0.5084], ["Si", 0.6667, 1.0, 0.5084], ["Si", 0.8333, 0.3333, 0.5084], ["Si", 0.0, 0.6667, 0.5084], ["Si", 0.0, 0.1667, 0.5084], ["C", 0.1667, 0.6667, 0.4941], ["C", 0.3333, 0.0, 0.4941], ["C", 0.1667, 0.1667, 0.4941], ["C", 0.3333, 0.5, 0.4941], ["C", 0.5, 0.8333, 0.4941], ["C", 0.5, 0.3333, 0.4941], ["C", 0.6667, 0.6667, 0.4941], ["C", 0.8333, 0.0, 0.4941], ["C", 0.6667, 0.1667, 0.4941], ["C", 0.8333, 0.5, 0.4941], ["C", 0.0, 0.8333, 0.4941], ["C", 0.0, 0.3333, 0.4941], ["Si", 0.1667, 0.6667, 0.4512], ["Si", 0.3333, 0.0, 0.4512], ["Si", 0.1667, 0.1667, 0.4512], ["Si", 0.3333, 0.5, 0.4512], ["Si", 0.5, 0.8333, 0.4512], ["Si", 0.5, 0.3333, 0.4512], ["Si", 0.6667, 0.6667, 0.4512], ["Si", 0.8333, 0.0, 0.4512], ["Si", 0.6667, 0.1667, 0.4512], ["Si", 0.8333, 0.5, 0.4512], ["Si", 0.0, 0.8333, 0.4512], ["Si", 0.0, 0.3333, 0.4512], ["C", 1.0, 0.5, 0.437], ["C", 0.1667, 0.8333, 0.437], ["C", 0.0, 0.0, 0.437], ["C", 0.1667, 0.3333, 0.437], ["C", 0.3333, 0.6667, 0.437], ["C", 0.3333, 0.1667, 0.437], ["C", 0.5, 0.5, 0.437], ["C", 0.6667, 0.8333, 0.437], ["C", 0.5, 1.0, 0.437], ["C", 0.6667, 0.3333, 0.437], ["C", 0.8333, 0.6667, 0.437], ["C", 0.8333, 0.1667, 0.437], ["Si", 1.0, 0.5, 0.394], ["Si", 0.1667, 0.8333, 0.394], ["Si", 0.0, 0.0, 0.394], ["Si", 0.1667, 0.3333, 0.394], ["Si", 0.3333, 0.6667, 0.394], ["Si", 0.3333, 0.1667, 0.394], ["Si", 0.5, 0.5, 0.394], ["Si", 0.6667, 0.8333, 0.394], ["Si", 0.5, 1.0, 0.394], ["Si", 0.6667, 0.3333, 0.394], ["Si", 0.8333, 0.6667, 0.394], ["Si", 0.8333, 0.1667, 0.394], ["C", 0.1667, 0.6667, 0.3796], ["C", 0.3333, 0.0, 0.3796], ["C", 0.1667, 0.1667, 0.3796], ["C", 0.3333, 0.5, 0.3796], ["C", 0.5, 0.8333, 0.3796], ["C", 0.5, 0.3333, 0.3796], ["C", 0.6667, 0.6667, 0.3796], ["C", 0.8333, 0.0, 0.3796], ["C", 0.6667, 0.1667, 0.3796], ["C", 0.8333, 0.5, 0.3796], ["C", 0.0, 0.8333, 0.3796], ["C", 0.0, 0.3333, 0.3796], ["H", 0.1667, 0.6667, 0.3553], ["H", 0.3333, 0.0, 0.3553], ["H", 0.1667, 0.1667, 0.3553], ["H", 0.3333, 0.5, 0.3553], ["H", 0.5, 0.8333, 0.3553], ["H", 0.5, 0.3333, 0.3553], ["H", 0.6667, 0.6667, 0.3553], ["H", 0.8333, 0.0, 0.3553], ["H", 0.6667, 0.1667, 0.3553], ["H", 0.8333, 0.5, 0.3553], ["H", 0.0, 0.8333, 0.3553], ["H", 0.0, 0.3333, 0.3553], ["Si", 0.9989, 0.5, 0.0005], ["Si", 0.1686, 0.8351, 0.0003], ["Si", 0.0013, 0.0042, 0.0002], ["Si", 0.1639, 0.3334, 0.0], ["Si", 0.3336, 0.6707, 0.0008], ["Si", 0.3331, 0.1668, 0.0003], ["Si", 0.5025, 0.5011, 0.9991], ["Si", 0.6662, 0.8373, 0.999], ["Si", 0.4987, 0.9995, 0.0003], ["Si", 0.6643, 0.332, 0.0004], ["Si", 0.8311, 0.6655, 0.0002], ["Si", 0.8327, 0.1655, 0.0006], ["C", 0.1651, 0.6669, 0.0146], ["C", 0.3339, 0.0011, 0.0148], ["C", 0.168, 0.1689, 0.0145], ["C", 0.3338, 0.5012, 0.0125], ["C", 0.5005, 0.835, 0.0147], ["C", 0.4991, 0.3337, 0.0143], ["C", 0.6661, 0.6698, 0.0136], ["C", 0.8339, 0.0003, 0.0145], ["C", 0.6662, 0.1665, 0.0139], ["C", 0.8318, 0.499, 0.0143], ["C", 0.9998, 0.8345, 0.013], ["C", 0.9982, 0.3335, 0.0145], ["Si", 0.1663, 0.6668, 0.0573], ["Si", 0.3336, 0.0001, 0.0573], ["Si", 0.167, 0.1671, 0.0572], ["Si", 0.3336, 0.5, 0.0566], ["Si", 0.5003, 0.8337, 0.0573], ["Si", 0.4996, 0.3333, 0.0571], ["Si", 0.6663, 0.6674, 0.0568], ["Si", 0.8333, 0.9997, 0.0572], ["Si", 0.6665, 0.1666, 0.0571], ["Si", 0.8328, 0.4994, 0.0572], ["Si", 0.9998, 0.8335, 0.0568], ["Si", 0.9994, 0.333, 0.0573], ["C", 0.1667, 0.5, 0.0714], ["C", 0.3333, 0.8333, 0.0714], ["C", 0.1667, 1.0, 0.0714], ["C", 0.3333, 0.3333, 0.0714], ["C", 0.5, 0.6667, 0.0714], ["C", 0.5, 0.1667, 0.0714], ["C", 0.6667, 0.5, 0.0714], ["C", 0.8333, 0.8333, 0.0714], ["C", 0.6667, 1.0, 0.0714], ["C", 0.8333, 0.3333, 0.0714], ["C", 0.0, 0.6667, 0.0714], ["C", 0.0, 0.1667, 0.0714], ["Si", 0.1667, 0.5, 0.1145], ["Si", 0.3333, 0.8333, 0.1145], ["Si", 0.1667, 1.0, 0.1145], ["Si", 0.3333, 0.3333, 0.1145], ["Si", 0.5, 0.6667, 0.1145], ["Si", 0.5, 0.1667, 0.1145], ["Si", 0.6667, 0.5, 0.1145], ["Si", 0.8333, 0.8333, 0.1145], ["Si", 0.6667, 1.0, 0.1145], ["Si", 0.8333, 0.3333, 0.1145], ["Si", 0.0, 0.6667, 0.1145], ["Si", 0.0, 0.1667, 0.1145], ["C", 0.1667, 0.6667, 0.1288], ["C", 0.3333, 0.0, 0.1288], ["C", 0.1667, 0.1667, 0.1288], ["C", 0.3333, 0.5, 0.1288], ["C", 0.5, 0.8333, 0.1288], ["C", 0.5, 0.3333, 0.1288], ["C", 0.6667, 0.6667, 0.1288], ["C", 0.8333, 0.0, 0.1288], ["C", 0.6667, 0.1667, 0.1288], ["C", 0.8333, 0.5, 0.1288], ["C", 0.0, 0.8333, 0.1288], ["C", 0.0, 0.3333, 0.1288], ["Si", 0.1667, 0.6667, 0.1717], ["Si", 0.3333, 0.0, 0.1717], ["Si", 0.1667, 0.1667, 0.1717], ["Si", 0.3333, 0.5, 0.1717], ["Si", 0.5, 0.8333, 0.1717], ["Si", 0.5, 0.3333, 0.1717], ["Si", 0.6667, 0.6667, 0.1717], ["Si", 0.8333, 0.0, 0.1717], ["Si", 0.6667, 0.1667, 0.1717], ["Si", 0.8333, 0.5, 0.1717], ["Si", 0.0, 0.8333, 0.1717], ["Si", 0.0, 0.3333, 0.1717], ["C", 1.0, 0.5, 0.1859], ["C", 0.1667, 0.8333, 0.1859], ["C", 0.0, 0.0, 0.1859], ["C", 0.1667, 0.3333, 0.1859], ["C", 0.3333, 0.6667, 0.1859], ["C", 0.3333, 0.1667, 0.1859], ["C", 0.5, 0.5, 0.1859], ["C", 0.6667, 0.8333, 0.1859], ["C", 0.5, 1.0, 0.1859], ["C", 0.6667, 0.3333, 0.1859], ["C", 0.8333, 0.6667, 0.1859], ["C", 0.8333, 0.1667, 0.1859], ["Si", 1.0, 0.5, 0.2289], ["Si", 0.1667, 0.8333, 0.2289], ["Si", 0.0, 0.0, 0.2289], ["Si", 0.1667, 0.3333, 0.2289], ["Si", 0.3333, 0.6667, 0.2289], ["Si", 0.3333, 0.1667, 0.2289], ["Si", 0.5, 0.5, 0.2289], ["Si", 0.6667, 0.8333, 0.2289], ["Si", 0.5, 1.0, 0.2289], ["Si", 0.6667, 0.3333, 0.2289], ["Si", 0.8333, 0.6667, 0.2289], ["Si", 0.8333, 0.1667, 0.2289], ["C", 0.1667, 0.6667, 0.2433], ["C", 0.3333, 0.0, 0.2433], ["C", 0.1667, 0.1667, 0.2433], ["C", 0.3333, 0.5, 0.2433], ["C", 0.5, 0.8333, 0.2433], ["C", 0.5, 0.3333, 0.2433], ["C", 0.6667, 0.6667, 0.2433], ["C", 0.8333, 0.0, 0.2433], ["C", 0.6667, 0.1667, 0.2433], ["C", 0.8333, 0.5, 0.2433], ["C", 0.0, 0.8333, 0.2433], ["C", 0.0, 0.3333, 0.2433], ["H", 0.1667, 0.6667, 0.2676], ["H", 0.3333, 0.0, 0.2676], ["H", 0.1667, 0.1667, 0.2676], ["H", 0.3333, 0.5, 0.2676], ["H", 0.5, 0.8333, 0.2676], ["H", 0.5, 0.3333, 0.2676], ["H", 0.6667, 0.6667, 0.2676], ["H", 0.8333, 0.0, 0.2676], ["H", 0.6667, 0.1667, 0.2676], ["H", 0.8333, 0.5, 0.2676], ["H", 0.0, 0.8333, 0.2676], ["H", 0.0, 0.3333, 0.2676], ["O", 0.8762, 0.531, 0.9143], ["O", 0.1348, 0.15, 0.914], ["Ti", 0.0116, 0.649, 0.6832], ["O", 0.8347, 0.0655, 0.9104], ["Ti", 0.0622, 0.3502, 0.755], ["O", 0.0274, 0.667, 0.7593], ["O", 0.4998, 0.0003, 0.9625], ["O", 0.0155, 0.3129, 0.7153], ["O", 0.2782, 0.2608, 0.8225], ["O", 0.2625, 0.6568, 0.8519], ["O", 0.6354, 0.1381, 0.9158], ["Ti", 0.7263, 0.5376, 0.806], ["O", 0.3996, 0.5413, 0.7203], ["O", 0.4701, 0.8319, 0.9103], ["Ti", 0.009, 0.1849, 0.9371], ["O", 0.4225, 0.1059, 0.8204], ["O", 0.8544, 0.6843, 0.66], ["O", 0.0987, 0.2062, 0.766], ["O", 0.4943, 0.5184, 0.66], ["Ti", 0.6994, 0.7844, 0.846], ["O", 0.0163, 0.0267, 0.9628], ["O", 0.9991, 0.5108, 0.6584], ["Ti", 0.1979, 0.0252, 0.6853], ["O", 0.9007, 0.3244, 0.7745], ["O", 0.6643, 0.2171, 0.7297], ["O", 0.3232, 0.1533, 0.6591], ["Ti", 0.8236, 0.8344, 0.6889], ["O", 0.5319, 0.651, 0.8663], ["O", 0.1634, 0.1303, 0.7146], ["Ti", 0.5324, 0.4648, 0.8782], ["O", 0.635, 0.0645, 0.7932], ["Ti", 0.4296, 0.2839, 0.7989], ["Ti", 0.3101, 0.804, 0.9367], ["Ti", 0.9038, 0.7175, 0.8948], ["O", 0.339, 0.836, 0.7623], ["O", 0.0147, 0.8506, 0.9201], ["Ti", 0.7079, 0.2277, 0.7702], ["O", 0.4135, 0.9385, 0.8606], ["Ti", 0.1936, 0.2187, 0.8601], ["O", 0.5614, 0.4116, 0.721], ["Ti", 0.1775, 0.8316, 0.7734], ["O", 0.8576, 0.5199, 0.7136], ["Ti", 0.3477, 0.845, 0.6874], ["O", 0.5133, 0.4707, 0.7844], ["O", 0.0485, 0.7294, 0.8689], ["Si", 0.1782, 0.1249, 0.7518], ["O", 0.1739, 0.8119, 0.8153], ["O", 0.6643, 0.3348, 0.662], ["O", 0.9976, 0.4974, 0.9637], ["Ti", 0.6716, 0.501, 0.9403], ["Ti", 0.1694, 0.0182, 0.9347], ["Ti", 0.5033, 0.17, 0.9325], ["O", 0.6429, 0.3323, 0.7909], ["O", 0.5282, 0.7061, 0.765], ["Ti", 0.6768, 0.0014, 0.9347], ["O", 0.4633, 0.8022, 0.7101], ["O", 0.9785, 0.4401, 0.8597], ["O", 0.7261, 0.1879, 0.854], ["Ti", 0.4328, 0.766, 0.8695], ["O", 0.3343, 0.6929, 0.9641], ["O", 0.8506, 0.1687, 0.6607], ["Ti", 0.4923, 0.6506, 0.6862], ["O", 0.3462, 0.204, 0.7634], ["O", 0.8313, 0.1519, 0.963], ["O", 0.1179, 0.9615, 0.7643], ["O", 0.1902, 0.0455, 0.8633], ["O", 0.8148, 0.643, 0.9635], ["Ti", 0.2745, 0.964, 0.8428], ["O", 0.3506, 0.6775, 0.6602], ["O", 0.8477, 0.8235, 0.8698], ["O", 0.9593, 0.7862, 0.7128], ["O", 0.0139, 0.2046, 0.8586], ["Si", 0.8982, 0.6542, 0.7382], ["O", 0.3271, 0.0061, 0.9178], ["O", 0.3066, 0.976, 0.7073], ["O", 0.3372, 0.3737, 0.8793], ["Ti", 0.8995, 0.2619, 0.8756], ["O", 0.6709, 0.8188, 0.6604], ["Ti", 0.9925, 0.1835, 0.6864], ["O", 0.7311, 0.7111, 0.8132], ["O", 0.0115, 0.9944, 0.6607], ["O", 0.8984, 0.57, 0.8172], ["O", 0.1848, 0.8475, 0.9631], ["O", 0.4758, 0.9765, 0.6595], ["Ti", 0.3734, 0.6902, 0.7475], ["O", 0.1621, 0.6486, 0.9174], ["O", 0.7629, 0.617, 0.76], ["O", 0.6668, 0.8602, 0.9621], ["Ti", 0.5812, 0.0566, 0.8324], ["O", 0.2108, 0.5278, 0.7629], ["O", 0.3316, 0.1567, 0.9628], ["Ti", 0.6694, 0.3529, 0.704], ["O", 0.6032, 0.8928, 0.8434], ["O", 0.5234, 0.499, 0.962], ["Si", 0.0068, 0.508, 0.9272], ["O", 0.6661, 0.6994, 0.7108], ["O", 0.8701, 0.9997, 0.7062], ["Ti", 0.5607, 0.5635, 0.7463], ["O", 0.5992, 0.443, 0.8423], ["O", 0.1614, 0.8345, 0.6594], ["O", 0.6507, 0.3268, 0.9626], ["O", 0.1452, 0.3033, 0.6601], ["O", 0.1412, 0.3201, 0.9631], ["O", 0.1675, 0.6857, 0.704], ["Ti", 0.0658, 0.6172, 0.842], ["O", 0.6883, 0.6026, 0.9043], ["O", 0.5352, 0.3325, 0.9103], ["O", 0.9893, 0.351, 0.9153]]}, "definitions": "The barrier for holes is the channel's valence edge less the insulator's, and that for electrons is the insulator's conduction edge less the channel's. By our own rule, the glass's valence edge passes over one filled level for every 20 anions, which in oxides usually puts it 0.2 to 0.7 eV under the highest, and with nitrogen can put it further. Its conduction edge passes over up to as many empty levels that are spread over fewer than ten atoms.", "notes_on_the_results": {"known_limit": "Against 12 measured cases on GaN and SiC, ten of this method's conduction edges were within about 0.8 eV, as often high as low. MgO's was about 3 eV too low, and that of an oxide of Al and Ti 1.5 eV too high. So a change in the barrier for electrons between insulators was no better than predicting none. "}, "run_times": ["r²SCAN and HSE06 on the channel's crystal (8 atoms): 8 s on 16 vCPUs (Intel Xeon).", "melt, quench and vibrations of the glass with PET-MAD, 6 runs (108 atoms): 3,238 to 3,544 s each on 4 vCPUs (AMD EPYC).", "r²SCAN relaxation of the glass in the DFT code, 6 runs (108 atoms): 211 to 749 s each on 16 vCPUs (AMD EPYC, Intel Xeon).", "levels of the glass in the DFT code, once with HSE06 and twice with dielectric-dependent PBE0, 6 runs (108 atoms): 334 to 877 s each on 16 vCPUs (AMD EPYC, Intel Xeon).", "melt and quench of the insulator on the channel with PET-MAD, 10 runs (276 atoms): 779 to 1,885 s each on 16 vCPUs (AMD EPYC, Intel Xeon).", "r²SCAN relaxation of the stack in the DFT code, 10 runs (372 atoms): 188 to 739 s each on 16 vCPUs (AMD EPYC, Intel Xeon)."]}